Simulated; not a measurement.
{"formula": "Na8SnSb4", "space_group": "Fd-3m", "property": "spin–orbit splittings at the band edges", "method": {"name": "r²SCAN with spin–orbit coupling", "program": "dft", "known_error": "In our tests on 11 semiconductors with no atom heavier than tellurium, r²SCAN's split-off energies were typically 5% under the measured ones (in Carrier and Wei, arXiv:cond-mat/0403409), while its gaps are usually too narrow, and its spin splittings have had only one test against measurement (Sakano et al., arXiv:1205.3005)."}, "notes": ["The bands, and so the gap, were made self-consistent with spin–orbit coupling, with no atom moved.", "The crystal has an inversion, which with time reversal keeps every level twofold, so no band's spins are split.", "Coordinates of k are in the reciprocal axes of the conventional cell.", "The remaining notes are on the crystal's structure and ground state.", "With spin–orbit coupling a gap in r²SCAN+rVV10 is usually too narrow, so it needn't be nearer the real one than the gap without."], "caution": "The crystal's structure or ground state is in some doubt; see the notes after the results.", "structure": {"origin_choice": 2, "cell": {"a": 14.717}, "sites": [["Na", "16c", 0, 0, 0], ["Na", "48f", 0.3963, 0.125, 0.125], ["Sn", "8a", 0.125, 0.125, 0.125], ["Sb", "32e", 0.2366, 0.2366, 0.2366]], "relaxed_in": "r²SCAN+rVV10", "starting_structure": "a measured one from the Crystallography Open Database"}, "values": {"r²SCAN_gap_without_the_coupling_eV": 0.51, "r²SCAN_gap_with_the_coupling_eV": 0.37, "valence_top_at": "near k = (0.17, 0.17, 0.17)", "conduction_bottom_at": "Γ", "valence_spin_splitting_meV": 0, "valence_spin_splitting_coefficient_α_eV_Å": 0, "conduction_spin_splitting_meV": 0, "conduction_spin_splitting_coefficient_α_eV_Å": 0}, "ground_state": {"method": "r²SCAN+rVV10", "program": "dft", "energy_above_hull_meV_per_atom": 0, "magnetic_order": "none"}, "notes_on_the_results": {"notes": ["Without the coupling, neither edge is a threefold level that lies clear of the other bands, so no split-off energy is given.", "The remaining notes are on the crystal's structure and ground state.", "The ground state's band edges weren't searched for again with spin–orbit coupling, so its gap with that may be too wide.", "In r²SCAN+rVV10, a gap as narrow as this crystal's is often half the real one, or less."]}, "run_times": {"this_property": ["r²SCAN single point, 2 runs (26 atoms): 10 s (16 k-points) and 27 s (4×4×4 k-mesh) on 4 vCPUs (Intel Xeon).", "r²SCAN single point with band energies, 3 runs (26 atoms, 3×3×3 k-mesh): from 15 s (bands at 11 k-points) to 33 s (bands at 23 k-points) on 4 vCPUs, summing to 64 s.", "r²SCAN+SOC single point with band energies (26 atoms, 3×3×3 k-mesh, with a search for the band edges over many further k-points): 20 s on 16 vCPUs (AMD EPYC).", "Together these used 12 vCPU-minutes."]}}